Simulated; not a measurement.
{"formula": "W4Mn", "space_group": "I4/m", "property": "magnetic ordering temperature, exchange couplings and magnons", "method": {"name": "r²SCAN linear response, with a classical Monte Carlo", "program": "The DFT code and UppASD 6.0.2"}, "notes": ["The spins are turned slightly, with all the electrons free to relax, and the energy is mapped on E = −Σ J e·e over pairs of unit vectors, so a positive J favours parallel spins.", "The Curie–Weiss temperature is much rougher than an ordering temperature, and can have the wrong sign where couplings compete.", "A coupling's neighbours are the number of such pairs that an atom of its first site has, on average.", "The values leave out spin–orbit coupling.", "The remaining notes are on the crystal's structure and ground state.", "r²SCAN can give a metal moments that are too large, or that the real one lacks, and can choose the wrong order."], "caution": "Some of these results are doubtful; see the notes after them.", "structure": {"cell": {"a": 6.965, "c": 3.164}, "sites": [["W", "8h", 0.1994, 0.3963, 0], ["Mn", "2a", 0, 0, 0]], "relaxed_in": "r²SCAN", "starting_structure": "a calculated one from the Alexandria database"}, "values": {"neel_temperature_K": 493, "mean_field_temperature_K": 601, "curie_weiss_temperature_K": 296, "model_keeps_the_order": true, "magnon_bandwidth_meV": 230, "mean_spins_with_what_they_induce_μB": {"Mn": 2.35}, "chief_couplings": [{"pair": "Mn–Mn", "distance_Å": 3.16, "neighbours": 2, "spins": "parallel", "J_meV": 36.5}, {"pair": "Mn–Mn", "distance_Å": 5.17, "neighbours": 8, "spins": "opposed", "J_meV": -5.2}, {"pair": "Mn–Mn", "distance_Å": 6.84, "neighbours": 8, "spins": "opposed", "J_meV": 3.4}, {"pair": "Mn–Mn", "distance_Å": 7.65, "neighbours": 8, "spins": "parallel", "J_meV": 3.8}, {"pair": "Mn–Mn", "distance_Å": 9.32, "neighbours": 8, "spins": "opposed", "J_meV": -1.5}, {"pair": "Mn–Mn", "distance_Å": 10.35, "neighbours": 8, "spins": "parallel", "J_meV": 2.0}]}, "ground_state": {"method": "r²SCAN", "program": "dft", "energy_above_hull_meV_per_atom": 136, "magnetic_order": "antiferromagnetic"}, "notes_on_the_results": {"notes": ["In this calculation it is a metal. The moment on W (0.19 μB) counts as induced, and not as a spin. Induced moments are by Hirshfeld's partitioning.", "All of one atom's couplings add up to: Mn +155 meV. In such a sum each counts as positive where it favours this order. The model fades them out between 12 and 24 Å, and each sum is of the faded ones, though the chief couplings are given whole. In the model, parallel spins lie 39 meV per spin above this order, with the structure held.", "In the model this order is stable against every small turn, so no spiral, canting or other order lies lower.", "The magnons are from linear spin-wave theory without anisotropy, and long waves travel at 43 km/s in the fastest direction and 28 in the slowest. But the long waves depend too much on distant couplings for that to be given as a value. The higher magnons would be broadened by the electrons' spin flips.", "The response is on a k-mesh of 784 points, with a smearing of 0.1 eV.", "A metal's distant couplings converge slowly. In our test on 142 metals of up to 16 atoms, by the force theorem, a k-mesh 1.5 times as fine, with the couplings faded out by 36 Å, changed the mean-field temperature by a median 1%. It changed those stiffnesses and magnon speeds that we would give as values by a median 3%, and one in ten by over 14%, and it reversed the order's stability against small turns in 9 of the metals."]}, "run_times": {"this_property": ["r²SCAN single point (10 atoms, 90 k-points, spin-polarised, light settings): 7 s on 4 vCPUs (Intel Xeon).", "r²SCAN single point with exchange couplings (10 atoms, 784 k-points, spin-polarised): 6.8 min on 8 vCPUs (Intel Xeon).", "UppASD, classical Heisenberg Monte Carlo temperature scan with the model's ground state and spin waves (2 spins and 746 couplings per cell, supercells of some thousands of spins): 5.7 min on 2 vCPUs (AMD EPYC).", "Together these used 67 vCPU-minutes."]}}